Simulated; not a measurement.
{"reaction": "Mo(NtBu)2F2 → Mo(NtBu)2F + F", "what": "Loss of F from bis(tert-butylimido)difluoromolybdenum as a radical, in the gas", "ligands": {"NtBu": "tert-butylimido"}, "about": "Each species is calculated as one uncharged molecule in vacuum, in its lowest form found, whatever its form in a real solid, liquid or vapour. Molecules are chosen to fill series, and some have never been made.", "series": ["Loss of X from Mo(NtBu)2X2 as a radical, in the gas"], "method": {"program": "The DFT code, in Gaussian basis sets, with all electrons and scalar relativity (X2C).", "structures": "Shapes, conformers and spins were searched with the learned potential OrbMol-v2. The lowest few of each spin were then relaxed in PBE0-D3(BJ), which also gave the harmonic vibrations. That used x2c-TZVPPall on C and H, and the energies' basis on other atoms.", "energies": "Single points on those structures, each with a search for lower electronic states, in x2c-TZVPPall (quadruple zeta from K on) with added diffuse functions, and with no counterpoise correction. Open shells are unrestricted, and so is a singlet where that lowers it. Each species has the spin that is lowest in ωB97M-V, which is the main method. ωB97M(2) is a double hybrid. Its second-order term can fail badly for a partly filled d shell, above all in the first row.", "CCSD(T)": "On restricted Hartree–Fock orbitals, in x2c-TZVPPall, plus MP2's change on going to x2c-QZVPPall with added diffuse functions. Hf to Hg instead have cc-pwCVTZ-PP and cc-pwCVQZ-PP, with core potentials. The valence is correlated, with any shells just under it, and the rest is frozen. It isn't extrapolated to a complete basis.", "thermal_terms": "An ideal gas at 1 bar, of rigid rotors with PBE0-D3(BJ)'s unscaled harmonic vibrations. The entropy of modes under about 100 cm⁻¹ is damped by Grimme's formula. Only one conformer counts, so entropies and free energies of floppy molecules are rough. All the methods share these terms, and the spin–orbit shift.", "charges_and_bond_orders": "Intrinsic charges and spin populations come from the DFT code's own form of intrinsic atomic orbitals, and bond orders are Wiberg–Mayer indices in similar orbitals.", "spin_orbit_coupling": "Its shift is that of self-consistent two-component PBE0, in a triple-zeta basis with spin–orbit core potentials on heavy atoms. A light degenerate radical has its first-order lowering instead, and a free F, Cl or Br atom has its hydride's shift plus that lowering (an atom's from the DFT code's built-in PBE atom)."}, "check_against_measurements": "On 30 measured transition metals' bond enthalpies (nearly all to F, Cl or methyl, and none of them to Zr or Hf), ωB97M-V is off by a mean of 18 kJ/mol (4.8%), and passes the marks that were set beforehand. Its changes between like molecules are 23% off, and 47 of the 49 clear ones have the right sign. The other methods' mean errors are PBE0-D3(BJ) 3.7%, r²SCAN-D4 6.2%, ωB97M(2) 5.3%, CCSD(T) 3.8% on 25. CCSD(T)'s leaves out 1 case with a free Cu atom or opposed spins, withheld by a rule made after this check showed that such values can be far off.", "check_of_the_search": "Of 139 random reactions that were searched again, with 2.5 times the effort and other random starts, 0 of 263 species and 2 of 32 saddles came out over 4 kJ/mol lower. The largest fall in a barrier was 41 kJ/mol (13%). The reaction enthalpies moved by a mean of 0.1 kJ/mol (0.04%). That leaves out 1 whose repeat hadn't ended.", "products_less_reactants": {"enthalpy_at_298_K_kJ_per_mol": {"ωB97M-V": 521.7, "PBE0-D3(BJ)": 520.6, "r²SCAN-D4": 543.5, "ωB97M(2)": 528.6, "CCSD(T)": 519.7}, "agreement": "The 5 values agree on its sign. They span 24 kJ/mol, or 5% of ωB97M-V's.", "its_parts_kJ_per_mol": {"ωB97M-V electronic energy": 528.2, "spin–orbit shift": -1.8, "PBE0-D3(BJ) zero-point energy": -8.6, "heating to 298 K": 3.9}, "PBE0-D3(BJ)_entropy_at_298_K_J_per_mol_K": 156, "ωB97M-V_Gibbs_energy_at_1_bar_kJ_per_mol": {"298 K": 475, "500 K": 444, "700 K": 412}, "D3(BJ)_dispersion's_part_of_PBE0's_value_kJ_per_mol": 4.8}, "the_broken_bond_in_PBE0-D3(BJ)": {"ligand": "F", "distances_Å": {"Mo–F": 1.873}, "bond_order": 0.65, "relaxed_force_constant_N_per_m": 393, "ligand's_intrinsic_charge_e": -0.53, "ligand's_Bader_charge_e": -0.67, "electronic_energy_to_part_the_unrelaxed_fragments_kJ_per_mol": 552, "their_relaxation_afterwards_kJ_per_mol": {"the rest": -25, "the ligand": 0}}, "ceilings_on_the_rate": {"method": "A rough ceiling, as no path was searched: the equilibrium constant, times the rate at which the two products would rejoin if every collision of hard spheres 5 Å across did so, and at most kT/h. A barrier to rejoining, a change of spin or the need to line up makes the real rate lower, perhaps by powers of ten. It's the forward rate alone, in the high-pressure limit, so a small molecule at a reactor's pressure can be far slower, and a surface far faster. The rates aren't checked against measurements, and an error of 10 kJ/mol changes one 8-fold at 300 °C. The methods share their entropies, whose error can be tenfold too, and isn't in the spread.", "200 °C": {"log10_of_the_rate_per_s": {"ωB97M-V": -39.5, "PBE0-D3(BJ)": -39.4, "r²SCAN-D4": -41.9, "ωB97M(2)": -40.3, "CCSD(T)": -39.3}, "spread_across_methods_in_powers_of_ten": 2.6, "in_ωB97M-V": {"set_by": "the products' parting", "ΔH_kJ_per_mol": 522, "log10_of_the_prefactor_of_exp(−ΔH/RT)_per_s": 18.2}}, "300 °C": {"log10_of_the_rate_per_s": {"ωB97M-V": -29.5, "PBE0-D3(BJ)": -29.4, "r²SCAN-D4": -31.5, "ωB97M(2)": -30.1, "CCSD(T)": -29.3}, "spread_across_methods_in_powers_of_ten": 2.2, "in_ωB97M-V": {"set_by": "the products' parting", "ΔH_kJ_per_mol": 522, "log10_of_the_prefactor_of_exp(−ΔH/RT)_per_s": 18.1}}, "400 °C": {"log10_of_the_rate_per_s": {"ωB97M-V": -22.4, "PBE0-D3(BJ)": -22.3, "r²SCAN-D4": -24.1, "ωB97M(2)": -23.0, "CCSD(T)": -22.3}, "spread_across_methods_in_powers_of_ten": 1.8, "in_ωB97M-V": {"set_by": "the products' parting", "ΔH_kJ_per_mol": 522, "log10_of_the_prefactor_of_exp(−ΔH/RT)_per_s": 18.1}}}, "species": [{"species": "Mo(NtBu)2F2", "name": "bis(tert-butylimido)difluoromolybdenum", "formula": "C8H18F2MoN2", "spin": "singlet", "starts_relaxed": {"by the learned potential": 32, "by DFT, until clearly higher": 1}, "in_PBE0-D3(BJ)": {"bonds_to_the_centre": [{"ligand": "NtBu", "count": 2, "distances_Å": {"Mo–N": 1.716}, "bond_order": 1.91, "relaxed_force_constant_N_per_m": 716, "ligand's_intrinsic_charge_e": -0.3}, {"ligand": "F", "count": 2, "distances_Å": {"Mo–F": 1.873}, "bond_order": 0.65, "relaxed_force_constant_N_per_m": 393, "ligand's_intrinsic_charge_e": -0.53}], "angles_degrees": {"F–Mo–F": [117], "F–Mo–N": [108], "N–Mo–N": [110]}, "centre's_charge_e": {"intrinsic": 1.66, "Bader": 2.5}, "dipole_moment_D": 3.92, "highest_filled_level_eV": -7.2, "orbital_gap_eV": 5.7, "zero_point_energy_kJ_per_mol": 677.7, "entropy_at_298_K_J_per_mol_K": 545, "strongest_harmonic_infrared_bands_[cm⁻¹,km/mol]": [[660, 165], [686, 159], [1246, 113], [1273, 371], [3054, 116]], "atoms_Å": "Mo 0.000 0.000 0.000; C -2.272 2.983 0.296; C -0.769 3.021 0.040; C -0.470 3.550 -1.360; C -0.079 3.891 1.090; N -0.226 1.694 0.157; H -2.687 3.992 0.250; H -2.776 2.370 -0.451; H -2.481 2.566 1.283; H 0.605 3.559 -1.543; H -0.850 4.569 -1.464; H -0.942 2.925 -2.118; H -0.270 3.504 2.092; H 0.999 3.905 0.925; H -0.454 4.915 1.034; C -2.343 -2.198 -2.440; C -2.429 -0.824 -1.777; C -3.663 -0.747 -0.882; C -2.465 0.268 -2.842; N -1.255 -0.667 -0.960; H -3.220 -2.369 -3.067; H -2.296 -2.983 -1.684; H -1.450 -2.267 -3.063; H -4.567 -0.894 -1.476; H -3.724 0.224 -0.391; H -3.623 -1.519 -0.112; H -1.560 0.239 -3.450; H -2.541 1.254 -2.382; H -3.327 0.127 -3.496; F 1.614 -0.274 -0.910; F -0.133 -0.750 1.711"}}, {"species": "Mo(NtBu)2F", "name": "bis(tert-butylimido)fluoromolybdenum", "formula": "C8H18FMoN2", "spin": "doublet", "⟨S²⟩_in_ωB97M-V": 0.764, "starts_relaxed": {"by the learned potential": 48, "by DFT, until clearly higher": 1}, "in_PBE0-D3(BJ)": {"bonds_to_the_centre": [{"ligand": "NtBu", "count": 2, "distances_Å": {"Mo–N": 1.727}, "bond_order": 1.94, "relaxed_force_constant_N_per_m": 682, "ligand's_intrinsic_charge_e": -0.34}, {"ligand": "F", "count": 1, "distances_Å": {"Mo–F": 1.898}, "bond_order": 0.58, "relaxed_force_constant_N_per_m": 348, "ligand's_intrinsic_charge_e": -0.58}], "angles_degrees": {"F–Mo–N": [121], "N–Mo–N": [111]}, "centre's_charge_e": {"intrinsic": 1.26, "Bader": 2.01}, "centre's_intrinsic_spin_population": 1.17, "dipole_moment_D": 3.15, "highest_filled_level_eV": -6.39, "orbital_gap_eV": 3.95, "zero_point_energy_kJ_per_mol": 669.1, "entropy_at_298_K_J_per_mol_K": 542, "strongest_harmonic_infrared_bands_[cm⁻¹,km/mol]": [[646, 171], [1268, 332], [3051, 132], [3134, 111], [3140, 125]], "atoms_Å": "Mo 0.000 0.000 0.000; C 1.170 0.957 -3.568; C 1.273 1.747 -2.265; C 0.318 2.938 -2.288; C 2.707 2.225 -2.048; N 0.901 0.887 -1.176; H 0.150 0.604 -3.721; H 1.832 0.090 -3.540; H 1.456 1.585 -4.414; H 0.366 3.485 -1.345; H 0.586 3.619 -3.098; H -0.709 2.603 -2.440; H 3.388 1.374 -2.004; H 2.786 2.776 -1.110; H 3.021 2.879 -2.864; C -3.884 -1.030 -0.607; C -2.937 0.072 -1.080; C -2.787 0.026 -2.598; C -3.458 1.439 -0.639; N -1.661 -0.134 -0.455; H -3.499 -2.010 -0.892; H -3.986 -1.003 0.478; H -4.871 -0.901 -1.056; H -2.121 0.818 -2.940; H -2.369 -0.933 -2.909; H -3.757 0.155 -3.083; H -3.554 1.480 0.447; H -4.438 1.628 -1.083; H -2.775 2.229 -0.955; F 0.516 -0.002 1.827"}}, {"species": "F", "name": "fluorine atom", "formula": "F", "smiles": "[F]", "spin": "doublet", "⟨S²⟩_in_ωB97M-V": 0.752}], "run_times": ["search over shapes, conformers and spins, with the learned potential OrbMol-v2, 2 runs (30 to 31 atoms): 154 to 193 s each on 4 vCPUs (Intel Xeon).", "PBE0-D3(BJ) relaxations and vibrations, in the DFT code, 2 runs (30 to 31 atoms): 225 to 446 s each on 16 vCPUs (AMD EPYC).", "single points in four functionals, with PBE0's charges and bond orders, in the DFT code, 2 runs (30 to 31 atoms): 134 to 248 s each on 16 vCPUs (AMD EPYC).", "PBE0-D3(BJ) relaxations and vibrations, in the DFT code (1 atoms): 4 s on 4 vCPUs (AMD EPYC).", "single points in four functionals, with PBE0's charges and bond orders, in the DFT code (1 atoms): 3 s on 4 vCPUs (AMD EPYC).", "PBE0 single points without and with spin–orbit coupling, in the DFT code (31 atoms): 15 s on 16 vCPUs (AMD EPYC).", "CCSD(T) in a triple-zeta basis, and MP2 in a quadruple-zeta one, in the DFT code, 2 runs (30 to 31 atoms): 90 to 275 s each on one H200.", "PBE0 single points without and with spin–orbit coupling, in the DFT code (30 atoms): 166 s on 8 vCPUs (AMD EPYC).", "PBE0 single points without and with spin–orbit coupling, in the DFT code (2 atoms): 3 s on 4 vCPUs (AMD EPYC).", "CCSD(T) in a triple-zeta basis, and MP2 in a quadruple-zeta one, in the DFT code (1 atoms): 4 s on 4 vCPUs (AMD EPYC).", "PBE0-D3(BJ) single points of the two unrelaxed fragments, in the DFT code (30 atoms): 22 s on 8 vCPUs (AMD EPYC)."]}